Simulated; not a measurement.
{"property": "formation energy and charge levels of a defect in a 2D semiconductor or insulator", "host": "monolayer antimonene (buckled honeycomb)", "formula": "Sb", "defect": "Se on a site of Sb", "symbol": "Se_Sb", "series": ["Atoms on a site of Sb, in monolayer antimonene, with what is put in changing", "Monolayers with Se on the site of an atom, with the host changing"], "method": "Plane-wave PAW DFT in our DFT code, on a free-standing monolayer that repeats only in its plane, with no symmetry and no vibrations. r²SCAN+rVV10 made 73 rough relaxations in a cell of 24 sites at one k-point, from different sites, remade bonds, random moves and net spins, and from the lowest neutral shapes among 120 relaxations in a learned potential. The search had no starts from the learned potential PET-MAD. In 3,051 other cases its starts gave a neutral form over 0.1 eV (4% of a typical gap) below the other first starts' in 1.0%, and such a form of another defect in 2.4%. That test covered only neutral states. r²SCAN+rVV10 relaxed the lowest few at each charge in the main cell of 72 sites at Γ, and HSE06, which has no dispersion here, relaxed the lowest few of those, and each charge's shape at the next. r²SCAN+rVV10 also tried HSE06's lowest. rev-vdW-DF2 relaxed only r²SCAN+rVV10's lowest, or failing that HSE06's. Each of these three functionals has its own lattice, which is held. Forces were brought under 0.025 eV/Å. The charges from −2 to +2 were tried. The screened hybrid is a single point on HSE06's structure. It is r²SCAN with a share of exact exchange that follows the sheet's calculated screening, from 7% at short range to 100% at long range. Spin–orbit coupling is only in the values that name it, which are single points with any moment along the normal. Each listed charge's lowest state in the main cell was tested by our DFT code's search for lower electronic states. A charged cell is corrected to a lone defect by our own form of the dielectric-slab correction (after Komsa and others, Phys. Rev. X 4, 031044), with r²SCAN+rVV10's static polarisabilities and the far atoms' potentials.", "lab_check_and_known_error": "This kind missed its lab check for levels, sites and ionisation energies, and passed it for the type of doping. The levels were measured by tunnelling in Mo and W dichalcogenides on substrates, while these sheets are free, and are themselves uncertain by 0.1 to 0.35 eV. With spin–orbit shifts added, HSE06's one-electron levels missed 21 measured depths by 0.30 eV on average (14% of the gap, against a mark of 10%), mostly by being shallower, and ordered 87% of clearly different pairs rightly. Its charge transition levels missed 12 by 0.29 eV (15%), the screened hybrid's by 0.27 (14%), and both ordered only 55% rightly. HSE06 had the measured type of doping in 24 of 26 cases, and the site, shape or spin in 10 of 14, some of them measured on thicker crystals, and two hosts' ionisation energies missed by 3% on average. Before doubtful measurements were set aside those were 25 of 29, 10 of 15 and, for three hosts, 6%. No formation energy was checked against a measurement. In r²SCAN+rVV10, and mostly in Mo and W dichalcogenides, a cell about twice as large moved formation energies and levels by 0.02 eV on average (under 1% of the mean energy or gap), though a shallow carrier's can move by 0.2. In that functional VASP repeated 49 formation energies to 0.02 eV on average (0.7% of their mean size), and 99 levels to under 0.01 eV (0.3% of the gap). In 59 cases from across this kind, a search with three times the starts found an HSE06 state that was over 0.1 eV lower (4% of a typical gap) at 10 of 195 charges, by up to 0.85 eV, though at none in a Mo or W dichalcogenide.", "definitions": "A defect counts as named while its guests stay near their sites and no other atom leaves its own by most of a bond. Other defects of the same atoms, such as swaps, weren't searched in full. Charge transition levels are thermodynamic, between the lowest shapes and spins found at each charge, and include the weakly screened energy of charging a sheet in vacuum. Of the band gaps, only the screened hybrid's and G₀W₀'s have that energy too, so a level just beyond another method's edge (a negative depth) can be inside a free sheet's gap. The screened hybrid's depths can be a few tenths of an eV too large, as its gap is mostly wider than G₀W₀'s and lacks spin–orbit coupling. A substrate or a dielectric would narrow the gap, and make donors and acceptors shallower. A carrier spreads over the cell if its mean weight on the outer half of the atoms is over 60% of that on all. A charge that is only such a carrier isn't counted, and a method that doesn't hold a charge has no value for its levels. A defect that is positive at mid-gap acts as a donor, and one that is negative as an acceptor, while a neutral one may still be a deep trap. There two charges are given where a level lies within 0.1 eV, and a neutral defect's spread carrier counts as given up. The screening length is 2π times the in-plane polarisability. One-electron levels are Kohn–Sham eigenvalues above that method's valence band, aligned by the far atoms with no charge correction. They're among the ten bands on either side of the last filled one, less those that spread over the cell. Without spin or spin–orbit coupling each holds two electrons. HSE06's solid reservoirs have r²SCAN+rVV10's cells, which are scaled to its own minimum unless they hold layers, chains or molecules. In a limit that is rich in one of the host's elements, the monolayer sets the other's, and no further compound is considered. A method in which the monolayer is unstable against its elements has no such limits. Heights count from the bent sheet, and nearest atoms are in Å from the defect's middle, with z along the normal. Moments are Hirshfeld's. A small v is a vacancy.", "notes": ["Se_Sb(0) ended with another shape in rev-vdW-DF2 than it started with.", "At the charge +2, r²SCAN+rVV10 didn't hold a further hole at the defect.", "At the charge -2, r²SCAN+rVV10 didn't hold a further electron at the defect."], "host_values": {"lattice_constants_Å": {"HSE06": [4.08], "r²SCAN+rVV10": [4.071], "rev-vdW-DF2": [4.098]}, "bonds_in_HSE06_Å": {"Sb–Sb": [2.85]}, "band_gap_eV": {"HSE06": 1.8, "screened hybrid": 2.53, "r²SCAN+rVV10": 1.5, "rev-vdW-DF2": 1.22, "r²SCAN+rVV10 with spin–orbit coupling": 1.23, "G₀W₀ from r²SCAN, on HSE06's structure": 2.48}, "valence_band_from_the_vacuum_eV": {"HSE06": -5.24, "screened hybrid": -5.63, "r²SCAN+rVV10": -5.07, "rev-vdW-DF2": -4.96, "r²SCAN+rVV10 with spin–orbit coupling": -4.8}, "static_screening_length_in_r²SCAN+rVV10_Å": 31.1}, "formation_energy_when_neutral_eV": {"from solid Se (P3_121) and solid Sb (R-3m)": {"HSE06": 0.38, "r²SCAN+rVV10": 0.33, "rev-vdW-DF2": 0.34}, "with Sb from the monolayer itself": {"HSE06": 0.44, "r²SCAN+rVV10": 0.52, "rev-vdW-DF2": 0.54}}, "charge_with_the_Fermi_level_at_mid_gap": {"HSE06": "0", "screened hybrid": "0", "r²SCAN+rVV10": "0", "rev-vdW-DF2": "0"}, "charges_stable_within_the_gap": {"HSE06": [1, 0, -1], "screened hybrid": [1, 0, -1]}, "charge_transition_levels": [{"transition": "(+1/0)", "from_the_vacuum_eV": {"HSE06": -4.59, "screened hybrid": -4.68, "r²SCAN+rVV10": -4.63, "rev-vdW-DF2": -4.58, "r²SCAN+rVV10 with spin–orbit coupling": -4.62}, "above_the_valence_band_eV": {"HSE06": 0.66, "screened hybrid": 0.95, "r²SCAN+rVV10": 0.44, "rev-vdW-DF2": 0.37, "r²SCAN+rVV10 with spin–orbit coupling": 0.18}, "below_the_conduction_band_eV": {"HSE06": 1.15, "screened hybrid": 1.58, "r²SCAN+rVV10": 1.06, "rev-vdW-DF2": 0.85, "r²SCAN+rVV10 with spin–orbit coupling": 1.05}}, {"transition": "(0/-1)", "from_the_vacuum_eV": {"HSE06": -3.75, "screened hybrid": -3.72, "r²SCAN+rVV10": -3.74, "rev-vdW-DF2": -3.86, "r²SCAN+rVV10 with spin–orbit coupling": -3.75}, "above_the_valence_band_eV": {"HSE06": 1.5, "screened hybrid": 1.91, "r²SCAN+rVV10": 1.33, "rev-vdW-DF2": 1.1, "r²SCAN+rVV10 with spin–orbit coupling": 1.05}, "below_the_conduction_band_eV": {"HSE06": 0.31, "screened hybrid": 0.62, "r²SCAN+rVV10": 0.17, "rev-vdW-DF2": 0.12, "r²SCAN+rVV10 with spin–orbit coupling": 0.18}}], "agreement_of_the_methods": "HSE06, r²SCAN+rVV10 and rev-vdW-DF2 agree on the sign of the formation energy from the elements, and span 0.05 eV, or 13% of the largest. HSE06, screened hybrid, r²SCAN+rVV10 and rev-vdW-DF2 agree on its charge at mid-gap. From the vacuum, the 4 functionals' (+1/0) levels span 0.10 eV, or 6% of HSE06's gap. From the vacuum, the 4 functionals' (0/-1) levels span 0.14 eV, or 8% of HSE06's gap.", "states": [{"charge": 1, "method": "HSE06", "net_spin_μB": 0, "structure": "One Se lies 0.26 Å inwards from a site of Sb, with 3 Sb at 2.69 Å.", "Bader_charges_e": ["Se -0.59"], "one_electron_levels_in_the_gap_eV": {"HSE06": ["1.27: empty, 85% on Sb, 15% on Se"], "r²SCAN+rVV10 with spin–orbit coupling": ["0.68 (×2): empty", "1.09 (×4): empty"]}, "charge_correction_eV": 0.6, "nearest_atoms": ["Se 0.00 0.00 0.57", "Sb -2.02 -1.17 -0.77", "Sb 2.02 -1.17 -0.77", "Sb 0.00 2.34 -0.76", "Sb -2.05 3.50 0.85", "Sb 2.05 3.50 0.85", "Sb 2.01 -3.52 0.85", "Sb -2.01 -3.52 0.84", "Sb 4.06 0.02 0.84", "Sb -4.06 0.02 0.83"]}, {"charge": 0, "method": "HSE06", "net_spin_μB": 1, "structure": "One Se lies 0.06 Å outwards and 0.29 Å sideways from a site of Sb, with 2 Sb at 2.60 Å. From it, that site's other neighbours are 1 Sb at 3.51 Å.", "largest_moments_μB": ["Sb 0.64", "Se 0.11"], "Bader_charges_e": ["Se -0.64"], "one_electron_levels_in_the_gap_eV": {"HSE06": ["0.27: up, filled, 88% on Sb, 12% on Se", "1.44: down, empty, 91% on Sb, 9% on Se"], "r²SCAN+rVV10 with spin–orbit coupling": ["0.09: filled", "0.90: empty"]}, "nearest_atoms": ["Se 0.00 0.00 0.91", "Sb 1.72 -1.21 -0.63", "Sb -0.19 2.11 -0.61", "Sb -2.54 -1.46 -1.02", "Sb 1.81 3.43 0.92", "Sb 3.88 -0.15 0.89", "Sb -2.29 3.33 0.89", "Sb 1.74 -3.65 0.87", "Sb -2.32 -3.63 0.77", "Sb -4.31 -0.18 0.77"], "next_states_found": [{"higher_by_eV": {"HSE06": 0.12}, "net_spin_μB": 1, "structure": "One Se lies 0.85 Å inwards from a site of Sb, with 3 Sb at 2.74 (×2) and 2.76 Å. The sheet bends by 0.3 Å across the cell."}]}, {"charge": -1, "method": "HSE06", "net_spin_μB": 0, "structure": "One Se lies 0.45 Å outwards and 0.49 Å sideways from a site of Sb, with 2 Sb at 2.59 Å. From it, that site's other neighbours are 1 Sb at 4.20 Å. The sheet bends by 0.3 Å across the cell.", "Bader_charges_e": ["Se -0.65"], "one_electron_levels_in_the_gap_eV": {"HSE06": ["0.91: filled, 98% on Sb"], "r²SCAN+rVV10 with spin–orbit coupling": ["0.59 (×2): filled"]}, "charge_correction_eV": 0.6, "nearest_atoms": ["Se 0.00 0.00 1.47", "Sb 1.43 -1.29 -0.26", "Sb -0.40 1.88 -0.26", "Sb -2.83 -1.63 -1.16", "Sb 3.72 -0.26 1.09", "Sb 1.64 3.35 1.09", "Sb -4.37 -0.32 0.80", "Sb -2.47 -3.62 0.79", "Sb -2.50 3.25 1.12", "Sb 1.56 -3.79 1.13"]}], "lowest_neutral_shapes_of_the_search": [{"method": "r²SCAN+rVV10, roughly, in the small cell", "above_the_lowest_eV": 0.0, "net_spin_μB": 1, "structure": "One Se lies 0.07 Å inwards and 0.24 Å sideways from a site of Sb, with 2 Sb at 2.62 Å. From it, that site's other neighbours are 1 Sb at 3.37 Å."}, {"method": "r²SCAN+rVV10, roughly, in the small cell", "above_the_lowest_eV": 0.59, "net_spin_μB": 1, "structure": "One Se lies 0.29 Å inwards and 0.06 Å sideways from a site of Sb, with 2 Sb at 2.62 Å. From it, that site's other neighbours are 1 Sb at 3.56 Å. Of the host's atoms, these have drawn together: Sb–Sb from 4.07 to 3.02 Å. Of the host's atoms, these have drawn apart: Sb–Sb from 2.86 to 3.84 Å. The sheet bends by 0.2 Å across the cell."}], "run_times": ["r²SCAN+rVV10 single point in our DFT code (24 atoms): 11 s on 4 vCPUs (AMD EPYC).", "r²SCAN+rVV10 rough relaxations of the search, up to eight in turn, in our DFT code, 20 runs (24 atoms): 53 to 3,385 s each on 4 vCPUs (AMD EPYC 9755, Intel Xeon).", "relaxations with a learned potential, and not DFT (24 atoms): 7 s on one shared H100.", "r²SCAN+rVV10 single point in our DFT code, 5 runs (72 atoms): 31 to 161 s each on 16 vCPUs (AMD EPYC, AMD EPYC 9755).", "r²SCAN+rVV10 relaxation in our DFT code, 10 runs (72 atoms): 127 to 770 s each on 16 vCPUs (AMD EPYC 9755, Intel Xeon 6975P-C).", "HSE06 single point in our DFT code (72 atoms): 15 s on one H200.", "HSE06 relaxation in our DFT code, 10 runs (72 atoms): 12 to 41 s each on one H100.", "HSE06 search for a lower electronic state in our DFT code, 3 runs (72 atoms): 29 to 35 s each on one H100.", "r²SCAN+rVV10 search for a lower electronic state in our DFT code, 3 runs (72 atoms): 190 to 298 s each on 16 vCPUs (AMD EPYC 9755).", "screened hybrid single point in our DFT code (72 atoms): 30 s on one H200.", "screened hybrid single point with a search for a lower electronic state in our DFT code, 3 runs (72 atoms): 46 to 90 s each on one H100.", "rev-vdW-DF2 single point in our DFT code (72 atoms): 29 s on 16 vCPUs (AMD EPYC).", "rev-vdW-DF2 relaxation with a search for a lower electronic state in our DFT code, 3 runs (72 atoms): 83 to 459 s each on 16 vCPUs (AMD EPYC 9755, Intel Xeon 6975P-C).", "r²SCAN+rVV10 spin–orbit single point in our DFT code (72 atoms): 15 s on one H200.", "r²SCAN+rVV10 spin–orbit single point with a search for a lower electronic state in our DFT code, 3 runs (72 atoms): 11 to 26 s each on one H100."]}